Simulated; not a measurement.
{"formula": "Sr3LaAl3TaO12", "space_group": "Cmmm", "property": "band gap", "method": {"name": "HSE06, without phonons or spin–orbit coupling", "program": "dft", "known_error": "In our tests HSE06 and r²SCAN disagreed on which magnets are half-metals, as on Co₂MnSi and Co₂FeSi, and we have no test of one spin's gap against measurement."}, "notes": ["HSE06 exaggerates a metal's splitting of the spins, and can make a half-metal of one that really has no such gap, or no moments.", "The calculation keeps the crystal's symmetry, so it could miss a gap that needs orbitals or charges to order, or atoms to pair.", "The remaining notes are on the crystal's structure and ground state.", "Without a U, r²SCAN can turn an insulating oxide or halide with moments into a metal.", "r²SCAN can give a metal moments that are too large, or that the real one lacks, and can choose the wrong order."], "caution": "The crystal's structure or ground state is in some doubt; see the notes after the results.", "values": {"band_gap_eV": 0.0, "gap_of_one_spin_eV": 5.31, "sizes_of_the_largest_moments_within_atomic_spheres_μB": {"O": 0.19}}, "structure": {"cell": {"a": 10.851, "b": 10.9, "c": 7.723}, "sites": [["Sr", "4k", 0, 0, 0.2358], ["Sr", "8m", 0.25, 0.25, 0.2366], ["La", "4l", 0, 0.5, 0.2377], ["Al", "4g", 0.2485, 0, 0], ["Al", "4h", 0.2507, 0, 0.5], ["Al", "4i", 0, 0.2477, 0], ["Ta", "4j", 0, 0.2463, 0.5], ["O", "8n", 0, 0.2529, 0.2446], ["O", "8o", 0.2559, 0, 0.2495], ["O", "8p", 0.1209, 0.3781, 0], ["O", "8p", 0.1257, 0.1257, 0], ["O", "8q", 0.1244, 0.3795, 0.5], ["O", "8q", 0.1287, 0.1226, 0.5]], "relaxed_in": "r²SCAN", "starting_structure": "a calculated one from the Materials Project"}, "ground_state": {"method": "r²SCAN", "program": "dft", "energy_above_hull_meV_per_atom": 41, "band_gap_eV": 0.0, "band_gap_with_spin_orbit_eV": 0.0, "magnetic_order": "ferromagnetic", "kind_of_order_is_decided_in_this_method": false}, "notes_on_the_results": {"notes": ["It is a half-metal in HSE06: the majority spin has a gap of 5.31 eV, with the Fermi level about 0.3 eV above the gap's lower edge.", "In r²SCAN it isn't a half-metal.", "The remaining notes are on the crystal's structure and ground state.", "Learned potentials relaxed some other structures of this formula and put them higher, and DFT didn't calculate them, so one may still be lower.", "The magnetic order is undecided, since the lowest states are too close to rank with confidence.", "The ground state's Fermi level lies about 0.4 eV below a gap of about 3.8 eV, with 2 holes between them for every 40 atoms. A functional without exact exchange, or a high symmetry, can spread out a carrier that the real crystal traps."]}, "run_times": {"this_property": ["HSE06 single point with band energies (40 atoms, 32 k-points, bands at 4 k-points, spin-polarised): 96 s on 32 vCPUs (AMD EPYC).", "PBEsol+U single point (40 atoms, 8 k-points, spin-polarised): 18 s on 4 vCPUs (Intel Xeon).", "HSE06 single point (40 atoms, 32 k-points, spin-polarised): 99 s on 32 vCPUs (Intel Xeon).", "Together these used 1.8 vCPU-hours."]}}